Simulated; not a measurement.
{"series": "A film of polar (Pca2₁) ZrO₂ (001), at the polar bulk's lattice, between W(110) electrodes", "what_changes": "the film's thickness", "about": "These values are gathered from the members' own records, and the series may have further members that aren't given here. A pair of members is compared in the methods that have both. The methods disagree on it if two put it in opposite orders, each by more than any stated margin, and it's otherwise too close to tell if one is within that margin. Signs are counted likewise. A percentage is null where the mean size is within the margin. Agreement between methods doesn't show that they're right.", "quantities": [{"quantity": "the upward polarisation in the film's middle, as a share of the bulk's at the same strain, after relaxing from the upward state", "methods_and_checks": ["Each is a shorted, periodic stack at 0 K, relaxed in r²SCAN+rVV10 in VASP from one domain, with interfaces that the learned potential PET-MAD proposed. The other methods are single points on that structure. The electrodes are strained onto the film, by amounts and in cells that can differ between members. An alloy is one ordered arrangement. A stack with an electrode of pure Fe, Co or Ni has collinear spin, and any other has no spin, even if it's magnetic. The barriers' changes on switching also miss our mark. Eight are a mean of 0.7 eV (130%) from measured ones, which is worse than guessing no change. SrRuO₃'s screening length on BaTiO₃ is 2.1 and 3.4 times two measured ones. An electrode twice as thick moved two stacks' changes by 0.05 eV (14 and 10%). Faces of nearly the same energy can have very different barriers, and the search can miss a lower one. Between HfO₂, Hf₀.₅Zr₀.₅O₂ and ZrO₂ on one electrode, beyond the usual shift between those films, 30% of the barriers differed by over 0.25 eV (14% of their mean), and the worst by 2.5 eV, which can reverse the change on switching. So such a difference may come from the face that was found, and not from the film or electrode."], "members": [{"member": "4 cation planes", "note": "It has doubts on its thinness.", "r²SCAN+rVV10": 1.08}, {"member": "6 cation planes", "note": "It has doubts on its thinness.", "r²SCAN+rVV10": 1.05}, {"member": "8 cation planes", "r²SCAN+rVV10": 1.05}, {"member": "10 cation planes", "r²SCAN+rVV10": 1.04}]}, {"quantity": "the electron barrier at the top electrode, with the polarisation pointing towards it, with HSE06's band edges, in eV", "methods_and_checks": ["Each is a shorted, periodic stack at 0 K, relaxed in r²SCAN+rVV10 in VASP from one domain, with interfaces that the learned potential PET-MAD proposed. The other methods are single points on that structure. The electrodes are strained onto the film, by amounts and in cells that can differ between members. An alloy is one ordered arrangement. A stack with an electrode of pure Fe, Co or Ni has collinear spin, and any other has no spin, even if it's magnetic. A barrier is the distance from the Fermi level to the film's band edge, extrapolated to its outermost cations along the straight line of the electrostatic potential at its middle's atoms, whose slope is the field. In a polar (001) fluorite that line is fitted with a tail from each face, which falls to 31% a plane, so its field is the one that the middle would have without the faces' distortions. The values with HSE06's edges are r²SCAN+rVV10's, moved by HSE06's shift of the edge in the film's bulk, so for one bulk their changes are r²SCAN+rVV10's own. These ideal interfaces miss our marks against measured ones, which are rough, oxidised and full of defects. Our 52 barriers with HSE06's edges are a mean of 0.6 eV (28%) off, counting three that we couldn't calculate as wholly wrong, and their changes between electrodes 0.47 eV (94%), with 71% of signs right. In GaN the Fermi level always came out too near the valence band, by up to 1.2 eV. In our own tests, HSE06 in the whole stack differed from its edges alone by a mean of 0.15 eV, and by up to 0.7 (25%). An electrode twice as thick moved two stacks' barriers by up to 0.07 eV (3%), and Quantum ESPRESSO matched VASP's PBEsol barriers to a mean of 0.01 eV (under 1%). Faces of nearly the same energy can have very different barriers, and the search can miss a lower one. Between HfO₂, Hf₀.₅Zr₀.₅O₂ and ZrO₂ on one electrode, beyond the usual shift between those films, 30% of the barriers differed by over 0.25 eV (14% of their mean), and the worst by 2.5 eV, which can reverse the change on switching. So such a difference may come from the face that was found, and not from the film or electrode."], "members": [{"member": "8 cation planes", "HSE06's edges on r²SCAN+rVV10's line-up": 2.34}, {"member": "10 cation planes", "HSE06's edges on r²SCAN+rVV10's line-up": 2.32}]}, {"quantity": "the electron barrier at the top electrode, with the polarisation pointing towards it, in eV", "methods_and_checks": ["Each is a shorted, periodic stack at 0 K, relaxed in r²SCAN+rVV10 in VASP from one domain, with interfaces that the learned potential PET-MAD proposed. The other methods are single points on that structure. The electrodes are strained onto the film, by amounts and in cells that can differ between members. An alloy is one ordered arrangement. A stack with an electrode of pure Fe, Co or Ni has collinear spin, and any other has no spin, even if it's magnetic. A barrier is the distance from the Fermi level to the film's band edge, extrapolated to its outermost cations along the straight line of the electrostatic potential at its middle's atoms, whose slope is the field. In a polar (001) fluorite that line is fitted with a tail from each face, which falls to 31% a plane, so its field is the one that the middle would have without the faces' distortions. These ideal interfaces miss our marks against measured ones, which are rough, oxidised and full of defects. Our 52 barriers with HSE06's edges are a mean of 0.6 eV (28%) off, counting three that we couldn't calculate as wholly wrong, and their changes between electrodes 0.47 eV (94%), with 71% of signs right. In GaN the Fermi level always came out too near the valence band, by up to 1.2 eV. In our own tests, HSE06 in the whole stack differed from its edges alone by a mean of 0.15 eV, and by up to 0.7 (25%). An electrode twice as thick moved two stacks' barriers by up to 0.07 eV (3%), and Quantum ESPRESSO matched VASP's PBEsol barriers to a mean of 0.01 eV (under 1%). Faces of nearly the same energy can have very different barriers, and the search can miss a lower one. Between HfO₂, Hf₀.₅Zr₀.₅O₂ and ZrO₂ on one electrode, beyond the usual shift between those films, 30% of the barriers differed by over 0.25 eV (14% of their mean), and the worst by 2.5 eV, which can reverse the change on switching. So such a difference may come from the face that was found, and not from the film or electrode."], "members": [{"member": "8 cation planes", "r²SCAN+rVV10": 1.93, "PBEsol": 1.64, "LDA": 1.59, "RPBE": 1.71, "TASK": 2.26}, {"member": "10 cation planes", "r²SCAN+rVV10": 1.91, "PBEsol": 1.62, "LDA": 1.57, "RPBE": 1.69, "TASK": 2.25}], "agreement": {"margin": 0.05, "all methods": {"on_each_member's_sign": {"agree": 2, "disagree": 0}, "on_each_pair's_order": {"agree": 0, "disagree": 0, "too_close_to_tell": 1}}, "PBEsol against r²SCAN+rVV10": {"on_each_member's_sign": {"agree": 2, "disagree": 0}, "on_each_pair's_order": {"agree": 0, "disagree": 0, "too_close_to_tell": 1}, "mean_difference": -0.29, "mean_absolute_difference_as_percent_of_the_mean_size": 15.1, "mean_absolute_difference_in_changes_between_members_as_percent_of_their_mean_size": null}, "LDA against r²SCAN+rVV10": {"on_each_member's_sign": {"agree": 2, "disagree": 0}, "on_each_pair's_order": {"agree": 0, "disagree": 0, "too_close_to_tell": 1}, "mean_difference": -0.34, "mean_absolute_difference_as_percent_of_the_mean_size": 17.7, "mean_absolute_difference_in_changes_between_members_as_percent_of_their_mean_size": null}, "RPBE against r²SCAN+rVV10": {"on_each_member's_sign": {"agree": 2, "disagree": 0}, "on_each_pair's_order": {"agree": 0, "disagree": 0, "too_close_to_tell": 1}, "mean_difference": -0.22, "mean_absolute_difference_as_percent_of_the_mean_size": 11.5, "mean_absolute_difference_in_changes_between_members_as_percent_of_their_mean_size": null}, "TASK against r²SCAN+rVV10": {"on_each_member's_sign": {"agree": 2, "disagree": 0}, "on_each_pair's_order": {"agree": 0, "disagree": 0, "too_close_to_tell": 1}, "mean_difference": 0.335, "mean_absolute_difference_as_percent_of_the_mean_size": 17.4, "mean_absolute_difference_in_changes_between_members_as_percent_of_their_mean_size": null}}}, {"quantity": "the electron barrier at the top electrode, with the polarisation pointing away from it, with HSE06's band edges, in eV", "methods_and_checks": ["Each is a shorted, periodic stack at 0 K, relaxed in r²SCAN+rVV10 in VASP from one domain, with interfaces that the learned potential PET-MAD proposed. The other methods are single points on that structure. The electrodes are strained onto the film, by amounts and in cells that can differ between members. An alloy is one ordered arrangement. A stack with an electrode of pure Fe, Co or Ni has collinear spin, and any other has no spin, even if it's magnetic. A barrier is the distance from the Fermi level to the film's band edge, extrapolated to its outermost cations along the straight line of the electrostatic potential at its middle's atoms, whose slope is the field. In a polar (001) fluorite that line is fitted with a tail from each face, which falls to 31% a plane, so its field is the one that the middle would have without the faces' distortions. The values with HSE06's edges are r²SCAN+rVV10's, moved by HSE06's shift of the edge in the film's bulk, so for one bulk their changes are r²SCAN+rVV10's own. These ideal interfaces miss our marks against measured ones, which are rough, oxidised and full of defects. Our 52 barriers with HSE06's edges are a mean of 0.6 eV (28%) off, counting three that we couldn't calculate as wholly wrong, and their changes between electrodes 0.47 eV (94%), with 71% of signs right. In GaN the Fermi level always came out too near the valence band, by up to 1.2 eV. In our own tests, HSE06 in the whole stack differed from its edges alone by a mean of 0.15 eV, and by up to 0.7 (25%). An electrode twice as thick moved two stacks' barriers by up to 0.07 eV (3%), and Quantum ESPRESSO matched VASP's PBEsol barriers to a mean of 0.01 eV (under 1%). Faces of nearly the same energy can have very different barriers, and the search can miss a lower one. Between HfO₂, Hf₀.₅Zr₀.₅O₂ and ZrO₂ on one electrode, beyond the usual shift between those films, 30% of the barriers differed by over 0.25 eV (14% of their mean), and the worst by 2.5 eV, which can reverse the change on switching. So such a difference may come from the face that was found, and not from the film or electrode."], "members": [{"member": "8 cation planes", "HSE06's edges on r²SCAN+rVV10's line-up": 1.99}, {"member": "10 cation planes", "HSE06's edges on r²SCAN+rVV10's line-up": 2.02}]}, {"quantity": "the electron barrier at the top electrode, with the polarisation pointing away from it, in eV", "methods_and_checks": ["Each is a shorted, periodic stack at 0 K, relaxed in r²SCAN+rVV10 in VASP from one domain, with interfaces that the learned potential PET-MAD proposed. The other methods are single points on that structure. The electrodes are strained onto the film, by amounts and in cells that can differ between members. An alloy is one ordered arrangement. A stack with an electrode of pure Fe, Co or Ni has collinear spin, and any other has no spin, even if it's magnetic. A barrier is the distance from the Fermi level to the film's band edge, extrapolated to its outermost cations along the straight line of the electrostatic potential at its middle's atoms, whose slope is the field. In a polar (001) fluorite that line is fitted with a tail from each face, which falls to 31% a plane, so its field is the one that the middle would have without the faces' distortions. These ideal interfaces miss our marks against measured ones, which are rough, oxidised and full of defects. Our 52 barriers with HSE06's edges are a mean of 0.6 eV (28%) off, counting three that we couldn't calculate as wholly wrong, and their changes between electrodes 0.47 eV (94%), with 71% of signs right. In GaN the Fermi level always came out too near the valence band, by up to 1.2 eV. In our own tests, HSE06 in the whole stack differed from its edges alone by a mean of 0.15 eV, and by up to 0.7 (25%). An electrode twice as thick moved two stacks' barriers by up to 0.07 eV (3%), and Quantum ESPRESSO matched VASP's PBEsol barriers to a mean of 0.01 eV (under 1%). Faces of nearly the same energy can have very different barriers, and the search can miss a lower one. Between HfO₂, Hf₀.₅Zr₀.₅O₂ and ZrO₂ on one electrode, beyond the usual shift between those films, 30% of the barriers differed by over 0.25 eV (14% of their mean), and the worst by 2.5 eV, which can reverse the change on switching. So such a difference may come from the face that was found, and not from the film or electrode."], "members": [{"member": "8 cation planes", "r²SCAN+rVV10": 1.58, "PBEsol": 1.32, "LDA": 1.28, "RPBE": 1.37, "TASK": 1.89}, {"member": "10 cation planes", "r²SCAN+rVV10": 1.61, "PBEsol": 1.35, "LDA": 1.31, "RPBE": 1.41, "TASK": 1.92}], "agreement": {"margin": 0.05, "all methods": {"on_each_member's_sign": {"agree": 2, "disagree": 0}, "on_each_pair's_order": {"agree": 0, "disagree": 0, "too_close_to_tell": 1}}, "PBEsol against r²SCAN+rVV10": {"on_each_member's_sign": {"agree": 2, "disagree": 0}, "on_each_pair's_order": {"agree": 0, "disagree": 0, "too_close_to_tell": 1}, "mean_difference": -0.26, "mean_absolute_difference_as_percent_of_the_mean_size": 16.3, "mean_absolute_difference_in_changes_between_members_as_percent_of_their_mean_size": null}, "LDA against r²SCAN+rVV10": {"on_each_member's_sign": {"agree": 2, "disagree": 0}, "on_each_pair's_order": {"agree": 0, "disagree": 0, "too_close_to_tell": 1}, "mean_difference": -0.3, "mean_absolute_difference_as_percent_of_the_mean_size": 18.8, "mean_absolute_difference_in_changes_between_members_as_percent_of_their_mean_size": null}, "RPBE against r²SCAN+rVV10": {"on_each_member's_sign": {"agree": 2, "disagree": 0}, "on_each_pair's_order": {"agree": 0, "disagree": 0, "too_close_to_tell": 1}, "mean_difference": -0.205, "mean_absolute_difference_as_percent_of_the_mean_size": 12.9, "mean_absolute_difference_in_changes_between_members_as_percent_of_their_mean_size": null}, "TASK against r²SCAN+rVV10": {"on_each_member's_sign": {"agree": 2, "disagree": 0}, "on_each_pair's_order": {"agree": 0, "disagree": 0, "too_close_to_tell": 1}, "mean_difference": 0.31, "mean_absolute_difference_as_percent_of_the_mean_size": 19.4, "mean_absolute_difference_in_changes_between_members_as_percent_of_their_mean_size": null}}}, {"quantity": "the top electrode's electron barrier with the polarisation pointing away from it, less that with it pointing towards it, in eV", "methods_and_checks": ["Each is a shorted, periodic stack at 0 K, relaxed in r²SCAN+rVV10 in VASP from one domain, with interfaces that the learned potential PET-MAD proposed. The other methods are single points on that structure. The electrodes are strained onto the film, by amounts and in cells that can differ between members. An alloy is one ordered arrangement. A stack with an electrode of pure Fe, Co or Ni has collinear spin, and any other has no spin, even if it's magnetic. A barrier is the distance from the Fermi level to the film's band edge, extrapolated to its outermost cations along the straight line of the electrostatic potential at its middle's atoms, whose slope is the field. In a polar (001) fluorite that line is fitted with a tail from each face, which falls to 31% a plane, so its field is the one that the middle would have without the faces' distortions. A cubic electrode on a perovskite starts from one registry in both polarities, and otherwise each polarity has its own lowest interfaces. A change in their bonding can outweigh the imperfect screening, and reverse the sign. The barriers' changes on switching also miss our mark. Eight are a mean of 0.7 eV (130%) from measured ones, which is worse than guessing no change. SrRuO₃'s screening length on BaTiO₃ is 2.1 and 3.4 times two measured ones. An electrode twice as thick moved two stacks' changes by 0.05 eV (14 and 10%). Faces of nearly the same energy can have very different barriers, and the search can miss a lower one. Between HfO₂, Hf₀.₅Zr₀.₅O₂ and ZrO₂ on one electrode, beyond the usual shift between those films, 30% of the barriers differed by over 0.25 eV (14% of their mean), and the worst by 2.5 eV, which can reverse the change on switching. So such a difference may come from the face that was found, and not from the film or electrode."], "members": [{"member": "8 cation planes", "r²SCAN+rVV10": -0.34, "PBEsol": -0.32, "LDA": -0.32, "RPBE": -0.34, "TASK": -0.37}, {"member": "10 cation planes", "r²SCAN+rVV10": -0.29, "PBEsol": -0.27, "LDA": -0.26, "RPBE": -0.28, "TASK": -0.32}], "agreement": {"margin": 0.05, "all methods": {"on_each_member's_sign": {"agree": 2, "disagree": 0}, "on_each_pair's_order": {"agree": 0, "disagree": 0, "too_close_to_tell": 1}}, "PBEsol against r²SCAN+rVV10": {"on_each_member's_sign": {"agree": 2, "disagree": 0}, "on_each_pair's_order": {"agree": 0, "disagree": 0, "too_close_to_tell": 1}, "mean_difference": 0.02, "mean_absolute_difference_as_percent_of_the_mean_size": 6.3, "mean_absolute_difference_in_changes_between_members_as_percent_of_their_mean_size": 0.0}, "LDA against r²SCAN+rVV10": {"on_each_member's_sign": {"agree": 2, "disagree": 0}, "on_each_pair's_order": {"agree": 0, "disagree": 0, "too_close_to_tell": 1}, "mean_difference": 0.025, "mean_absolute_difference_as_percent_of_the_mean_size": 7.9, "mean_absolute_difference_in_changes_between_members_as_percent_of_their_mean_size": 20.0}, "RPBE against r²SCAN+rVV10": {"on_each_member's_sign": {"agree": 2, "disagree": 0}, "on_each_pair's_order": {"agree": 0, "disagree": 0, "too_close_to_tell": 1}, "mean_difference": 0.005, "mean_absolute_difference_as_percent_of_the_mean_size": 1.6, "mean_absolute_difference_in_changes_between_members_as_percent_of_their_mean_size": 20.0}, "TASK against r²SCAN+rVV10": {"on_each_member's_sign": {"agree": 2, "disagree": 0}, "on_each_pair's_order": {"agree": 0, "disagree": 0, "too_close_to_tell": 1}, "mean_difference": -0.03, "mean_absolute_difference_as_percent_of_the_mean_size": 9.5, "mean_absolute_difference_in_changes_between_members_as_percent_of_their_mean_size": 0.0}}}, {"quantity": "the top electrode's effective screening length, in Å", "methods_and_checks": ["Each is a shorted, periodic stack at 0 K, relaxed in r²SCAN+rVV10 in VASP from one domain, with interfaces that the learned potential PET-MAD proposed. The other methods are single points on that structure. The electrodes are strained onto the film, by amounts and in cells that can differ between members. An alloy is one ordered arrangement. A stack with an electrode of pure Fe, Co or Ni has collinear spin, and any other has no spin, even if it's magnetic. A barrier is the distance from the Fermi level to the film's band edge, extrapolated to its outermost cations along the straight line of the electrostatic potential at its middle's atoms, whose slope is the field. In a polar (001) fluorite that line is fitted with a tail from each face, which falls to 31% a plane, so its field is the one that the middle would have without the faces' distortions. The effective screening length is ε₀ times the barrier's change on switching, over the displacement field's. A cubic electrode on a perovskite starts from one registry in both polarities, and otherwise each polarity has its own lowest interfaces. A change in their bonding can outweigh the imperfect screening, and reverse the sign. The barriers' changes on switching also miss our mark. Eight are a mean of 0.7 eV (130%) from measured ones, which is worse than guessing no change. SrRuO₃'s screening length on BaTiO₃ is 2.1 and 3.4 times two measured ones. An electrode twice as thick moved two stacks' changes by 0.05 eV (14 and 10%). Faces of nearly the same energy can have very different barriers, and the search can miss a lower one. Between HfO₂, Hf₀.₅Zr₀.₅O₂ and ZrO₂ on one electrode, beyond the usual shift between those films, 30% of the barriers differed by over 0.25 eV (14% of their mean), and the worst by 2.5 eV, which can reverse the change on switching. So such a difference may come from the face that was found, and not from the film or electrode."], "members": [{"member": "8 cation planes", "r²SCAN+rVV10": -0.026}, {"member": "10 cation planes", "r²SCAN+rVV10": -0.023}]}, {"quantity": "the field along the polarisation, in MV/cm", "methods_and_checks": ["Each is a shorted, periodic stack at 0 K, relaxed in r²SCAN+rVV10 in VASP from one domain, with interfaces that the learned potential PET-MAD proposed. The other methods are single points on that structure. The electrodes are strained onto the film, by amounts and in cells that can differ between members. An alloy is one ordered arrangement. A stack with an electrode of pure Fe, Co or Ni has collinear spin, and any other has no spin, even if it's magnetic. A barrier is the distance from the Fermi level to the film's band edge, extrapolated to its outermost cations along the straight line of the electrostatic potential at its middle's atoms, whose slope is the field. In a polar (001) fluorite that line is fitted with a tail from each face, which falls to 31% a plane, so its field is the one that the middle would have without the faces' distortions. A cubic electrode on a perovskite starts from one registry in both polarities, and otherwise each polarity has its own lowest interfaces. A change in their bonding can outweigh the imperfect screening, and reverse the sign. The barriers' changes on switching also miss our mark. Eight are a mean of 0.7 eV (130%) from measured ones, which is worse than guessing no change. SrRuO₃'s screening length on BaTiO₃ is 2.1 and 3.4 times two measured ones. An electrode twice as thick moved two stacks' changes by 0.05 eV (14 and 10%). Faces of nearly the same energy can have very different barriers, and the search can miss a lower one. Between HfO₂, Hf₀.₅Zr₀.₅O₂ and ZrO₂ on one electrode, beyond the usual shift between those films, 30% of the barriers differed by over 0.25 eV (14% of their mean), and the worst by 2.5 eV, which can reverse the change on switching. So such a difference may come from the face that was found, and not from the film or electrode."], "members": [{"member": "8 cation planes", "r²SCAN+rVV10": 1.94, "PBEsol": 1.83, "LDA": 1.78, "RPBE": 1.92, "TASK": 2.09}, {"member": "10 cation planes", "r²SCAN+rVV10": 1.29, "PBEsol": 1.17, "LDA": 1.14, "RPBE": 1.24, "TASK": 1.43}], "agreement": {"margin": 0.3, "all methods": {"on_each_member's_sign": {"agree": 2, "disagree": 0}, "on_each_pair's_order": {"agree": 1, "disagree": 0}}, "PBEsol against r²SCAN+rVV10": {"on_each_member's_sign": {"agree": 2, "disagree": 0}, "on_each_pair's_order": {"agree": 1, "disagree": 0}, "mean_difference": -0.115, "mean_absolute_difference_as_percent_of_the_mean_size": 7.1, "mean_absolute_difference_in_changes_between_members_as_percent_of_their_mean_size": 1.5}, "LDA against r²SCAN+rVV10": {"on_each_member's_sign": {"agree": 2, "disagree": 0}, "on_each_pair's_order": {"agree": 1, "disagree": 0}, "mean_difference": -0.155, "mean_absolute_difference_as_percent_of_the_mean_size": 9.6, "mean_absolute_difference_in_changes_between_members_as_percent_of_their_mean_size": 1.5}, "RPBE against r²SCAN+rVV10": {"on_each_member's_sign": {"agree": 2, "disagree": 0}, "on_each_pair's_order": {"agree": 1, "disagree": 0}, "mean_difference": -0.035, "mean_absolute_difference_as_percent_of_the_mean_size": 2.2, "mean_absolute_difference_in_changes_between_members_as_percent_of_their_mean_size": 4.6}, "TASK against r²SCAN+rVV10": {"on_each_member's_sign": {"agree": 2, "disagree": 0}, "on_each_pair's_order": {"agree": 1, "disagree": 0}, "mean_difference": 0.145, "mean_absolute_difference_as_percent_of_the_mean_size": 9.0, "mean_absolute_difference_in_changes_between_members_as_percent_of_their_mean_size": 1.5}}}]}